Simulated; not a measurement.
{"step": "Al(N(CH3)2)(CH3)2* → Al(CH3)2* + N(CH3)2*", "face": "γ-TiAl(110)", "about": "Part of a network of reactions for the thermal atomic layer deposition of TiAl on itself. The slab was cut from the crystal at rev-vdW-DF2's lattice (a = 2.808, c = 4.064 Å), and is 8.4 Å thick, with its lowest 57% of atoms held and Al outermost. Its indices are those of the usual four-atom cell, whose a is √2 times that one. In rev-vdW-DF2 it had the lowest surface energy, by only 1 to 3%, of 8 endings of 5 low-index faces that aren't polar, each in its smallest cell, at chemical potentials midway between those of the film's equilibria with its two neighbouring solids. In rev-vdW-DF2's tests of this slab with Cl, CO and an adatom, a finer k-mesh than the energies' moved an energy of adsorption by up to 0.02 eV (1.3%), a wider cell (where the site was the same) by 0.02 eV (1.4%), and more held layers by 0.09 eV (6.0%), where the percentages are of those energies' mean size. The film is taken to be this form of the crystal, though it may grow in another, or be amorphous. The clean slab has no moment in rev-vdW-DF2, but r²SCAN+rVV10 has a magnetic state that is 5 meV an atom lower, which isn't used.", "method": "Plane-wave PAW DFT in our DFT code. rev-vdW-DF2 made the structures and vibrations, from starts that learned potentials proposed, and r²SCAN+rVV10, optB88-vdW and RPBE are single points on those structures. optB88-vdW is close kin to rev-vdW-DF2, so their agreement shows little, and RPBE has no dispersion, so it binds large fragments too weakly. A star marks what is adsorbed. Each fragment is alone in its cell on a clean face, where a film that grows is crowded and rough. Energies are electronic, with no zero-point energy unless they say so. The slab is Al48Ti36, with its lowest 48 atoms held, in a cell of 1.37 nm² by 25 Å, with a dipole correction. Its k-mesh is 2×2 shifted for structures and 3×3 for energies, which are extrapolated from a Gaussian smearing of 0.2 eV. Each energy had a search for lower electronic states. rev-vdW-DF2's also tested for a magnet, and the other methods have spin only where it found one. Wavenumbers are with the slab held still, so by the reduced mass the stretch of a bond to one of its atoms is too low, by up to about half where that atom is much the lighter. Reactants and products are each at their lowest found, and apart, from runs that aren't among those timed here. Free molecules and solids were relaxed in rev-vdW-DF2 too, in cells and meshes of their own, and each method has one cutoff for them and the slab. Atoms count as bonded within 1.22 times the sum of their covalent radii plus 0.1 Å, and hollows of different stacking aren't told apart.", "search": "The learned potential PET-MAD began 18 scans and 40 guesses with the bonds half made, and refined the lowest, which it also tried at 24 other places. Another learned potential climbed from 32 copies of the lowest tops. DFT tried 2 of the lowest paths, and a lower one may exist. Moves between sites and conformers are taken to be faster than the step. One calculator jumped between all these structures, which is the likely cause of any warning on its trajectory's energy.", "known_errors": ["Against 15 barriers of small molecules on Ru, Rh, Ir and NiAl, derived from measurements (three are those of functionals that match molecular beams, one of them RPBE), the mean absolute error was 0.41 eV (46% of the mean size) in rev-vdW-DF2, 0.50 (55%) in r²SCAN+rVV10, 0.35 (39%) in optB88-vdW and 0.16 (18%) in RPBE. On average rev-vdW-DF2 put the 7 from the gas 0.56 eV (77%) too low, the 5 splittings on the surface 0.29 eV (31%) too low and the 3 recombinations 0.28 eV (22%) too high. In rev-vdW-DF2, 29 differences between them of over 0.2 eV (0.87 on average) were 58% off, and 86% had the right sign. So rev-vdW-DF2 missed our pass mark (0.2 eV and 25%, with differences under 50% off and 85% right in sign). RPBE met it. Trends between faces are barely tested. No measured case had a halogen, a precursor or a large ligand, or was on Mo or a silicide.", "In all 26 whole reactions that were checked against tabulated enthalpies (of metal halides, carbonyls and RuO₄), all four methods put the way from the gaseous precursor to the film too far uphill, by a mean 1.6 to 1.9 eV a molecule (47% to 57% of the mean size). Their spread doesn't show this error, and how it's shared among the steps is unknown.", "A random 162 steps were searched again on PET-MAD alone, about three times as hard and from another seed. In rev-vdW-DF2 its top was over 0.1 eV lower (about 14% of a typical barrier) in 24, and that much higher in 11. Only 10 of the lower ones were converged saddles that lead to the products, and those were at most 0.5 eV lower.", "As a test of the program alone, VASP made r²SCAN+rVV10 single points on the same structures for 1099 steps of smaller fragments without spin. Its barriers differed from our DFT code's by a mean 0.004 eV (0.6% of their mean size), and by at most 0.03."], "outcome": "The top is a saddle that was converged on DFT's forces, with a negative curvature along its mode. DFT relaxations from its two sides gave the structures before and after it. Those could stop at 0.05 eV/Å, so either may be a shelf and no true minimum.", "top_above_the_reactants_eV": {"rev-vdW-DF2": 0.69, "r²SCAN+rVV10": 0.79, "optB88-vdW": 0.7, "RPBE": 0.61, "range": "0.18 eV, 26% of their mean size (0.10 eV without RPBE)"}, "top_above_the_free_molecule_eV": {"rev-vdW-DF2": -1.06, "r²SCAN+rVV10": -1.2, "optB88-vdW": -1.05, "RPBE": 0.02, "range": "1.22 eV, 147% of their mean size (0.15 eV without RPBE)", "signs": "too near zero to tell"}, "reaction_energy_eV": {"rev-vdW-DF2": 0.38, "r²SCAN+rVV10": 0.52, "optB88-vdW": 0.39, "RPBE": 0.27, "range": "0.25 eV, 64% of their mean size (0.14 eV without RPBE)", "signs": "agree"}, "rates": {"about": "By transition-state theory, at kT/h over the highest in free energy of the top and the two sides, with no tunnelling, diffusion or count of equivalent paths. Where two fragments meet, a constant is per site, and is to be multiplied by both coverages. The adsorbate's atoms vibrate harmonically on a rigid slab, with imaginary modes and those under 50 cm⁻¹ raised to that, which understates the entropy of what is loosely bound.", "°C": [200, 300, 400], "forward": {"rev-vdW-DF2_zero_point_change_to_the_top_eV": -0.06, "rev-vdW-DF2_prefactor_over_the_top_at_300_°C_per_s": "2.9e+13", "log10_rate_constant_per_s": {"rev-vdW-DF2": [6.7, 7.9, 8.8], "r²SCAN+rVV10": [5.6, 7.0, 8.0], "optB88-vdW": [6.5, 7.8, 8.7], "RPBE": [7.5, 8.6, 9.3], "range": [1.9, 1.6, 1.3], "range_without_RPBE": [1.1, 0.9, 0.8]}}, "backward": {"rev-vdW-DF2_zero_point_change_to_the_top_eV": -0.01, "rev-vdW-DF2_prefactor_over_the_top_at_300_°C_per_s": "8.3e+11", "log10_rate_constant_per_s": {"rev-vdW-DF2": [8.7, 9.3, 9.7], "r²SCAN+rVV10": [9.1, 9.6, 10.0], "optB88-vdW": [8.7, 9.3, 9.7], "RPBE": [8.5, 9.1, 9.5], "range": [0.6, 0.5, 0.5], "range_without_RPBE": [0.4, 0.3, 0.3]}}, "from_the_gas": {"about": "Of an ideal gas that is trapped at every collision, and then either leaves or takes this step, on 15 sites a nm².", "collisions_per_site_and_s_at_10_Pa": [8000.0, 7300.0, 6700.0], "log10_chance_per_collision": {"rev-vdW-DF2": [0.0, 0.0, 0.0], "r²SCAN+rVV10": [0.0, 0.0, 0.0], "optB88-vdW": [0.0, 0.0, 0.0], "RPBE": [-6.5, -6.4, -6.2], "range": [6.5, 6.4, 6.2], "range_without_RPBE": [0.0, 0.0, 0.0]}}}, "in_rev-vdW-DF2": {"apart": {"Al(N(CH3)2)(CH3)2*": "Al to 2 Al and 1 Ti; C to 1 Al; N to 1 Al", "Al(CH3)2*": "Al to 4 Al and 1 Ti", "N(CH3)2*": "N to 2 Al"}, "along_the_path": {"before": {"eV_against_the_top_on_the_structures_mesh": -0.67, "parting_Al1–N14_Å": 2.01, "bonded": "Al to 2 Al and 1 Ti; C to 1 Al; N to 1 Al"}, "top": {"eV_against_the_top_on_the_structures_mesh": 0.0, "parting_Al1–N14_Å": 3.24, "bonded": "Al to 3 Al and 1 Ti; C to 1 Al; N to 1 Al"}, "after": {"eV_against_the_top_on_the_structures_mesh": -0.56, "parting_Al1–N14_Å": 3.88, "bonded": "Al to 4 Al and 1 Ti; C to 1 Al; N to 2 Al"}}, "at_the_top": {"bonds_to_the_slab_Å": {"Al1–Al(s)": [2.56, 2.87, 2.91], "Al1–Ti(s)": [2.67], "C2–Al(s)": [2.16], "N14–Al(s)": [1.88]}, "own_bonds_Å": {"Al1–C2": 2.28, "Al1–C6": 1.98, "C10–N14": 1.45, "N14–C15": 1.46}, "bader_charge_e": -1.38, "bader_charges_e": {"Al1": 0.93, "C2": -0.87, "C6": -0.7, "C10": 0.33, "N14": -1.36, "C15": 0.32}, "work_function_eV": {"clean": 4.29, "with_it": 4.05}, "d_band_centre_of_the_bonded_atoms_when_clean_eV": 1.13, "largest_move_of_a_slab_atom_Å": 0.28, "wavenumbers_cm-1": "87i 63 77 84 114 118 137 150 164 171 206 221 232 244 257 268 291 375 485 533 600 623 633 671 932 1035 1065 1109 1135 1170 1179 1218 1381 1382 1385 1396 1400 1405 1411 1423 1435 1456 2847 2851 2881 2892 2902 2919 2964 2978 2980 2991 3004 3008", "structure_Å": "Al1 0.00 0.00 1.38; C2 1.81 1.02 2.33; H3 1.18 1.77 2.84; H4 2.82 1.46 2.27; H5 1.93 0.14 3.00; C6 -0.96 -0.17 3.11; H7 -1.47 0.78 3.34; H8 -1.73 -0.95 3.08; H9 -0.28 -0.39 3.94; C10 3.12 -2.48 2.80; H11 3.47 -3.48 3.10; H12 3.94 -1.98 2.25; H13 2.93 -1.91 3.73; N14 1.92 -2.54 1.97; C15 0.82 -3.15 2.71; H16 1.05 -4.20 2.99; H17 -0.09 -3.17 2.10; H18 0.62 -2.61 3.65; Ti(s) -0.12 -0.46 -1.24; Al(s) -2.32 0.93 -0.02; Al(s) 2.04 0.98 0.18; Al(s) 1.87 -1.89 0.21"}}, "notes": ["Past the top further bonds part, to give Al(CH3)* + N(CH3)2* + CH3*, so the path doesn't end at the equation's products, and any backward rate follows only from detailed balance.", "No barrier was sought between the gas and its adsorbed state."], "run_times": ["a search for a fragment's poses with the learned potential PET-MAD (102 atoms): 740 s on 16 vCPUs (AMD EPYC).", "a search for a step's saddles with the learned potential PET-MAD (102 atoms): 1,600 s on 16 vCPUs (AMD EPYC).", "rev-vdW-DF2 search for a saddle and its ends in our DFT code, with the learned potential PET-MAD choosing the steps (102 atoms): 1,676 s on 16 vCPUs (Intel Xeon).", "rev-vdW-DF2 relaxation of a slab in our DFT code (84 atoms): 24 s on 16 vCPUs (AMD EPYC).", "rev-vdW-DF2 single point on a slab in our DFT code, with a search for lower electronic states, 3 runs (84 to 102 atoms): 22 to 260 s each on 16 vCPUs (AMD EPYC).", "r²SCAN+rVV10 single point on a slab in our DFT code, with a search for lower electronic states, 2 runs (84 to 102 atoms): 85 to 257 s each on 16 vCPUs (AMD EPYC, Intel Xeon).", "optB88-vdW single point on a slab in our DFT code, with a search for lower electronic states, 2 runs (84 to 102 atoms): 35 to 58 s each on 16 vCPUs (AMD EPYC).", "RPBE single point on a slab in our DFT code, with a search for lower electronic states, 2 runs (84 to 102 atoms): 26 to 47 s each on 16 vCPUs (AMD EPYC).", "searches for saddles and their ends with a learned potential, and not DFT (102 atoms): 17 s on one shared H100.", "rev-vdW-DF2 force constants of an adsorbate by finite differences in our DFT code, 3 runs (102 atoms): 497 to 615 s each on 16 vCPUs (AMD EPYC)."]}